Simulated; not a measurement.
{"formula": "Tl2Zr(BO3)2", "space_group": "R-3m", "property": "relaxed structure and formation energy", "method": {"name": "r²SCAN+rVV10", "program": "our DFT code", "known_error": "On layered crystals in our tests, it missed measured formation enthalpies by 0.08 eV per atom and volumes by 1.9% on average. Its competing phases and elements may have used any of our builds. Put on one zero, their energies agreed within 0.13 meV per atom in nine of ten, but about one magnetic run in fifty ended in another state."}, "notes": ["A learned potential took the relaxation's first steps, and DFT finished it. No distortion of lower symmetry was looked for, except any that an order of spins or orbitals brings, so the crystal may be unstable against one.", "The values with spin–orbit coupling rest on a further run, with no atom moved. All the others leave it out. In our tests on six compounds, our DFT code and VASP differed by 0.01 eV per atom on average in the coupling's effect on the formation energy.", "The hull is built from a list of measured and predicted phases of these elements, in the same method. Most of those were relaxed by a learned potential and then loosely by DFT, which in a few left the potential's cell as it was.", "In our tests the cohesive energies of 22 transition metals missed by 0.4 eV per atom on average, and a compound carries its elements' errors in proportion.", "Without spin–orbit coupling, which lowers free atoms of Tl, Pb, Bi and Po, the cohesive energy is too high.", "Our list of phases has no other structure of this formula, so none was compared.", "The gap in r²SCAN+rVV10 is typically 20 to 30% too narrow, by our tests.", "With spin–orbit coupling a gap in r²SCAN+rVV10 is usually too narrow, so it needn't be nearer the real one than the gap without."], "values": {"formation_energy_eV_per_atom": -2.479, "energy_above_hull_meV_per_atom": 0, "cohesive_energy_eV_per_atom": 6.15, "band_gap_eV": 3.96, "gap_is_direct": false, "least_direct_gap_eV": 4.02, "density_g_per_cm3": 6.68, "volume_Å3_per_atom": 13.95, "magnetic_order": "none", "formation_energy_with_spin_orbit_eV_per_atom": -2.447, "band_gap_with_spin_orbit_eV": 3.73, "least_direct_gap_with_spin_orbit_eV": 3.76, "dimensions_of_bonding": 3, "is_polar": false, "nearest_neighbours_Å": {"B–O": 1.37, "Zr–O": 2.09, "Tl–O": 2.87}, "neighbours": {"Tl": "9 O (6 at 2.87 and 3 at 3.23 Å) and 3 Tl at 3.49 Å [3 more O at 3.79 Å]", "Zr": "6 O at 2.09 Å [ZrO₆ octahedron]", "B": "3 O at 1.37 Å", "O": "1 B at 1.37 Å, 1 Zr at 2.09 Å (B–O–Zr 144°) and 3 Tl (2 at 2.87 and 1 at 3.23 Å)"}, "shortest_distances_of_other_pairs_Å": {"Tl–B": 3.26, "Tl–Zr": 3.84}, "lowest_mixture_of_other_formulas": [{"formula": "TlBO2", "space_group": "P4_1", "share_of_atoms": 0.727, "formation_energy_eV_per_atom": -1.983, "structure_is_from": "the Materials Project"}, {"formula": "ZrO2", "space_group": "P2_1/c", "share_of_atoms": 0.273, "formation_energy_eV_per_atom": -3.802, "structure_is_from": "the Materials Project"}], "energy_above_that_mixture_meV_per_atom": 0}, "structure": {"cell": {"a": 5.31, "c": 18.854}, "sites": [["Tl", "6c", 0, 0, 0.211], ["Zr", "3a", 0, 0, 0], ["B", "6c", 0, 0, 0.3973], ["O", "18h", 0.1494, 0.8506, 0.6019]], "relaxed_in": "r²SCAN+rVV10", "before_relaxation": {"source": "a calculated one, made by putting other elements into a structure from the Materials Project or the Crystallography Open Database and relaxing it with the learned potential PET-OMat", "space_group": "R-3m", "cell": {"a": 5.345, "c": 20.674}, "sites": [["Tl", "6c", 0, 0, 0.2184], ["Zr", "3a", 0, 0, 0], ["B", "6c", 0, 0, 0.3919], ["O", "18h", 0.1495, 0.8505, 0.6071]]}}, "notes_on_the_results": {"notes": ["Through its 9 O, Tl shares faces with 3 Tl and 1 Zr, edges with 3 Zr and 3 B, and corners with 6 Tl and 3 B. Through its 6 O, Zr shares faces with 2 Tl, edges with 6 Tl, and corners with 6 B. Through its 3 O, B shares edges with 3 Tl, and corners with 3 Tl and 3 Zr.", "The crystal's strongest bonds, judged by their lengths, formed layers before its relaxation, and now form a three-dimensional network. A bond that joins them, Tl–O, has shortened from 3.70 to 3.23 Å.", "The formation energy is relative to hcp Tl, ω-Zr (lower in r²SCAN+rVV10 than its usual form), α-rhombohedral B and O₂ molecules.", "The relaxed crystal is itself among the listed phases, one from OQMD.", "No moments survive from a start with parallel spins.", "The band gap is indirect, from Γ to the zone-boundary point k = (0, 0.5, 1). The least direct gap lies at the zone-boundary point k = (0, 0.5, 1). Here k is in the reciprocal axes of the conventional cell."]}, "run_times": {"relaxation_and_ground_state": ["Our DFT code, r²SCAN+rVV10 single point, 2 runs (11 atoms): 6 s (108 k-points, spin-polarised) and 6 s (50 k-points) on 4 vCPUs (AMD EPYC).", "Our DFT code, r²SCAN+rVV10 relaxation (11 atoms, 108 k-points, 8 steps): 14 s on 4 vCPUs (AMD EPYC).", "Our DFT code, r²SCAN+rVV10 relaxation (11 atoms, 245 k-points, 2 steps): 5 s on 16 vCPUs (AMD EPYC).", "Our DFT code, r²SCAN+rVV10 single point with band energies, 2 runs (11 atoms, 108 k-points): 10 s (bands at 30 k-points) and 12 s (bands at 61 k-points) on 4 vCPUs (AMD EPYC).", "Our DFT code, r²SCAN+rVV10+SOC single point with band energies, 2 runs (11 atoms, 50 k-points): 6 s (bands at 7 k-points) and 6 s (with a search for the band edges over many further k-points) on 16 vCPUs (AMD EPYC).", "Together these used 7.7 vCPU-minutes."]}}